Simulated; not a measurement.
{"material": "amorphous SiO₂/largely crystalline HfO₂ with an oxide layer of 75% Dy and 25% Sm", "family": "dipole layers between amorphous silica and largely crystalline hafnia", "design": {"dopant": "Dy", "codopant": "Sm", "share": 25}, "added_cations_1e14_per_cm2": {"Dy": 5.44, "Sm": 1.81}, "method": "Learned potentials made this structure. NEP89 quenched the two films, and PET-MAD relaxed them, and then, with every mass set to 25 u, melted the middle of the stack at 5000 K, held it at 3200 K for 4.5 ps, cooled it to 1400 K in 9 ps and then to 100 K, and relaxed it. r²SCAN in our DFT code at 500 eV (PAW, Γ point, dipole correction) then relaxed it for up to 12 steps, towards 0.12 eV/Å. Atoms tagged 0 stayed where the potentials put them, and those tagged 2 moved as one body. The undoped stacks' and crystalline oxides' values were calculated beforehand in our DFT code, with the same PAW files. A threshold shift is the vacuum step of a blank, which is the same stack with a layer of HfO₂, less this stack's. The learned potential is poor for open 4f shells, so it melted Y in place of Dy, and only the DFT relaxation tells the two apart. There Dy is trivalent, with its 4f electrons held in the core, so their levels are left out of the gap. The learned potential is poor for open 4f shells, so it melted Y in place of Sm, and only the DFT relaxation tells the two apart. There Sm is trivalent, with its 4f electrons held in the core, so their levels are left out of the gap.", "check_against_measurements": "This method missed its check: for six elements, differences between mean shifts were 0.32 V off, where 0.25 was allowed and predicting no change gives 0.44. That supports a large change's direction, and not its size. The other quantities are unchecked. Measured with Dy alone, in other stacks: about −0.25 V from a 1 nm cap, of which an unknown share reached the interface (Van Elshocht et al., Journal of Vacuum Science and Technology B 27, 209, 2009). No measured shift was compared for Sm.", "limits": "There is no silicon channel, gate metal or fixed charge, and the layer was put at the interface by hand. The potentials have no explicit long-range electrostatics. PET-MAD's energies favour large dipoles more than r²SCAN's do, so it probably exaggerates differences between layers. The slab's free faces can set its gap. The melt's height is fixed by an assumed volume for each oxide, which the added thickness mostly repeats.", "note": "This is one small glass. Its step scatters from glass to glass by 0.6 to 1.2 V, depending on the layer, so only the mean of many is a prediction. A state's shares are as our DFT code divides it among the atoms, and another division would give other shares.", "caution": "Some of these results are doubtful; see the notes after them.", "zero_of_the_shifts": "The blank only adds HfO₂ to HfO₂, which should shift nothing, yet its vacuum step lies 0.26 ± 0.05 V from that of the stack with no layer, for an unknown cause. So the zero of these shifts is unsure by about that much, and those from the blank were mostly more negative than the measured ones.", "threshold_shift_of_all_cells_V": {"mean": -0.396, "standard_error": 0.062, "cells": 128, "mean_from_the_stack_with_no_layer": -0.131}, "r2SCAN": {"vacuum_step_hafnia_less_silica_eV": 0.036, "slab_gap_eV": 4.105, "highest_filled_state_shares": {"O": 0.95, "Si": 0.0, "Hf": 0.04, "Sm": 0.0, "Dy": 0.0}, "lowest_empty_state_shares": {"O": 0.66, "Si": 0.2, "Hf": 0.02, "Sm": 0.02, "Dy": 0.1}, "threshold_shift_V": -1.453, "largest_force_left_eV_per_angstrom": 0.222, "dopants": {"Dy": {"effective_coordination_number": 5.41, "oxygen_bond_angstrom": 2.249, "share_of_its_oxygens_on_Si": 0.54, "share_of_its_oxygens_on_Hf": 0.46}, "Sm": {"effective_coordination_number": 5.32, "oxygen_bond_angstrom": 2.301, "share_of_its_oxygens_on_Si": 0.58, "share_of_its_oxygens_on_Hf": 0.42}}, "Si_O_Si_bridges": 41, "oxygens_on_one_Si": 14, "O_O_bonds": 0}, "structure_from_the_learned_potentials": {"cell_angstrom": [10.5, 10.5, 29.0], "elements": "O O O O O O Si O O O O O Si Si O O Si O O Si O O Si Si O O O Si O Si Si O O O O O Si O O O Si O O Si Si Si O Si Si Si Si Si O O Si Si O O O O O Si O O Si O O O O O O O Hf O Hf Hf O Hf Hf Hf O Hf O O O O O O O Hf Hf O Hf Hf O O O O Hf O O O Hf O O O O Hf O O O O O Hf O O O Hf Hf Hf O Hf O O O Hf Hf O O O O O O O O O O Hf Hf O O O Hf O O O Sm Dy O O Dy O O O O Dy Sm Dy O Dy O O Dy O", "tags": "11011101000011110100001111110101011001101010001011111001111110011000000121112121222212212121211121221121211211122111211112222122112212222121112211111111111111111111", "positions_angstrom": [[9.697, 2.767, 11.094], [3.667, 9.156, 13.104], [5.738, 10.232, 6.172], [4.957, 1.174, 15.964], [3.16, 5.892, 12.796], [4.582, 1.849, 10.3], [6.43, 6.566, 7.4], [2.893, 3.348, 11.834], [1.25, 0.537, 7.285], [0.655, 1.933, 5.164], [3.642, 8.702, 6.61], [6.142, 5.999, 8.922], [6.772, 4.069, 12.534], [4.898, 6.456, 9.877], [10.073, 1.226, 8.917], [7.669, 7.887, 12.131], [0.728, 7.141, 7.801], [2.213, 1.858, 9.353], [9.621, 7.134, 5.254], [8.644, 1.46, 8.139], [10.139, 5.967, 7.558], [3.02, 0.403, 5.492], [2.843, 5.01, 11.51], [0.53, 9.593, 13.822], [7.127, 0.65, 13.599], [8.122, 1.931, 15.782], [9.953, 6.728, 11.772], [0.744, 4.546, 14.991], [0.461, 9.756, 5.059], [6.309, 7.143, 12.562], [0.999, 1.764, 8.322], [3.995, 5.192, 10.368], [2.16, 6.698, 7.149], [0.701, 7.128, 9.44], [7.385, 4.059, 11.08], [4.944, 6.432, 6.686], [1.363, 0.512, 5.668], [8.006, 2.69, 9.019], [9.982, 9.153, 12.665], [7.773, 0.113, 7.913], [3.521, 0.888, 9.5], [8.379, 9.39, 5.742], [9.446, 5.01, 9.832], [7.14, 9.61, 6.8], [4.124, 10.233, 6.549], [3.674, 7.267, 7.321], [1.507, 0.187, 12.947], [10.28, 2.947, 6.149], [0.066, 6.009, 10.47], [9.165, 7.748, 12.762], [2.976, 10.325, 12.281], [8.686, 3.605, 10.21], [0.445, 4.678, 13.426], [0.056, 8.493, 7.206], [9.87, 8.713, 5.753], [4.253, 2.432, 11.78], [1.421, 8.301, 14.334], [1.359, 5.082, 10.879], [7.592, 3.331, 13.732], [6.565, 5.585, 13.032], [9.689, 1.708, 13.755], [9.252, 5.818, 6.202], [8.962, 2.128, 6.687], [5.378, 7.211, 11.225], [8.12, 1.754, 14.159], [9.746, 4.379, 5.558], [3.961, 7.389, 8.916], [6.796, 8.162, 7.463], [7.65, 5.815, 6.608], [4.055, 0.388, 8.043], [0.745, 3.134, 7.465], [3.059, 10.278, 10.644], [5.208, 6.657, 22.411], [8.682, 4.118, 20.071], [5.252, 10.481, 17.723], [8.771, 5.62, 18.641], [5.207, 2.773, 23.884], [6.928, 8.276, 19.79], [3.458, 4.069, 23.514], [1.794, 0.311, 18.523], [1.708, 2.774, 23.886], [6.959, 9.32, 23.512], [10.458, 0.291, 22.126], [6.958, 2.82, 21.93], [5.225, 1.791, 20.411], [5.21, 8.026, 23.882], [5.208, 10.466, 23.936], [5.264, 9.087, 16.178], [3.456, 2.819, 21.929], [1.747, 5.563, 18.634], [3.458, 9.32, 23.512], [1.746, 9.36, 20.056], [6.956, 4.07, 23.514], [10.429, 3.038, 19.802], [5.286, 9.43, 19.614], [1.792, 4.132, 20.038], [3.458, 0.292, 22.122], [7.21, 4.221, 18.05], [8.706, 6.656, 22.412], [10.461, 8.07, 21.925], [3.71, 1.545, 18.37], [8.688, 1.608, 20.276], [10.458, 9.317, 23.513], [1.675, 1.621, 20.142], [3.459, 5.542, 22.125], [6.85, 6.841, 18.37], [5.236, 4.188, 19.748], [1.708, 6.656, 22.41], [10.157, 1.754, 18.194], [0.129, 7.014, 18.23], [3.353, 4.23, 17.952], [8.708, 8.025, 23.883], [8.708, 10.466, 23.941], [6.916, 2.891, 19.766], [9.903, 3.975, 15.732], [8.626, 6.217, 16.622], [10.459, 2.817, 21.932], [8.642, 0.324, 18.649], [0.007, 8.33, 19.808], [3.571, 2.941, 19.826], [1.863, 1.037, 16.646], [5.209, 1.406, 22.411], [3.459, 8.069, 21.927], [1.708, 5.215, 23.937], [5.208, 5.216, 23.938], [5.163, 5.621, 18.329], [1.708, 1.406, 22.413], [8.709, 2.775, 23.886], [5.638, 5.706, 16.286], [1.72, 6.845, 20.243], [8.704, 5.216, 23.94], [6.956, 5.542, 22.124], [3.323, 9.544, 18.078], [6.962, 8.07, 21.926], [1.708, 8.024, 23.881], [6.96, 0.294, 22.124], [1.709, 10.465, 23.939], [3.513, 8.269, 19.733], [10.457, 4.07, 23.516], [1.715, 3.189, 15.06], [5.175, 6.926, 20.244], [8.768, 6.909, 20.213], [8.71, 1.407, 22.415], [10.456, 5.542, 22.126], [3.463, 6.796, 18.264], [3.922, 1.133, 12.735], [7.734, 4.223, 15.94], [3.368, 2.548, 16.413], [5.696, 7.803, 13.916], [6.845, 1.361, 18.388], [10.414, 7.622, 16.03], [10.458, 9.707, 18.193], [7.296, 9.383, 17.849], [10.495, 4.504, 18.338], [5.365, 3.285, 12.505], [10.459, 1.736, 15.938], [5.336, 10.274, 14.33], [0.645, 2.768, 12.533], [10.336, 9.998, 15.216], [3.321, 7.267, 14.346], [1.406, 5.876, 15.733], [8.685, 9.417, 20.077], [6.84, 7.546, 16.133], [8.974, 7.39, 14.335]]}, "structure_after_r2SCAN": {"cell_angstrom": [10.5, 10.5, 29.0], "elements": "O O O O O O Si O O O O O Si Si O O Si O O Si O O Si Si O O O Si O Si Si O O O O O Si O O O Si O O Si Si Si O Si Si Si Si Si O O Si Si O O O O O Si O O Si O O O O O O O Hf O Hf Hf O Hf Hf Hf O Hf O O O O O O O Hf Hf O Hf Hf O O O O Hf O O O Hf O O O O Hf O O O O O Hf O O O Hf Hf Hf O Hf O O O Hf Hf O O O O O O O O O O Hf Hf O O O Hf O O O Sm Dy O O Dy O O O O Dy Sm Dy O Dy O O Dy O", "tags": "11011101000011110100001111110101011001101010001011111001111110011000000121112121222212212121211121221121211211122111211112222122112212222121112211111111111111111111", "positions_angstrom": [[9.602, 2.84, 11.003], [3.771, 9.067, 13.009], [5.738, 10.232, 6.172], [5.334, 1.083, 15.785], [3.141, 5.856, 12.555], [4.63, 1.844, 10.26], [6.43, 6.566, 7.4], [2.941, 3.296, 11.713], [1.25, 0.537, 7.285], [0.655, 1.933, 5.164], [3.642, 8.702, 6.61], [6.142, 5.999, 8.922], [6.842, 3.949, 12.443], [4.875, 6.393, 9.853], [10.072, 1.227, 8.914], [7.664, 7.792, 12.118], [0.728, 7.141, 7.801], [2.199, 1.82, 9.377], [9.621, 7.134, 5.254], [8.644, 1.46, 8.139], [10.139, 5.967, 7.558], [3.02, 0.403, 5.492], [2.796, 4.925, 11.329], [0.57, 9.548, 13.691], [7.408, 0.49, 13.305], [8.421, 1.771, 15.523], [10.0, 6.673, 11.799], [1.047, 4.436, 14.76], [0.461, 9.756, 5.059], [6.347, 6.97, 12.567], [0.999, 1.764, 8.322], [3.941, 5.107, 10.177], [2.16, 6.698, 7.149], [0.674, 7.144, 9.436], [7.234, 4.046, 10.916], [4.944, 6.432, 6.686], [1.363, 0.512, 5.668], [7.979, 2.715, 8.93], [9.959, 9.136, 12.578], [7.773, 0.113, 7.913], [3.55, 0.883, 9.497], [8.379, 9.39, 5.742], [9.332, 5.098, 9.793], [7.14, 9.61, 6.8], [4.124, 10.233, 6.549], [3.674, 7.267, 7.321], [1.58, 0.088, 12.801], [10.28, 2.947, 6.149], [0.035, 5.995, 10.44], [9.171, 7.725, 12.742], [3.076, 10.254, 12.233], [8.597, 3.668, 10.118], [0.696, 4.486, 13.196], [0.056, 8.493, 7.206], [9.87, 8.713, 5.753], [4.302, 2.394, 11.756], [1.431, 8.224, 14.14], [1.312, 4.979, 10.678], [7.818, 3.124, 13.43], [6.749, 5.441, 13.047], [9.957, 1.537, 13.525], [9.252, 5.818, 6.202], [8.962, 2.128, 6.687], [5.391, 7.016, 11.246], [8.387, 1.573, 13.917], [9.746, 4.379, 5.558], [3.961, 7.389, 8.916], [6.796, 8.162, 7.463], [7.65, 5.815, 6.608], [4.055, 0.388, 8.043], [0.745, 3.134, 7.465], [3.151, 10.23, 10.591], [5.721, 6.316, 22.169], [9.195, 3.789, 19.868], [5.612, 10.428, 17.603], [9.28, 5.263, 18.415], [5.721, 2.432, 23.642], [7.518, 7.927, 19.548], [3.971, 3.728, 23.272], [2.214, 0.038, 18.246], [2.221, 2.433, 23.644], [7.472, 8.979, 23.27], [10.971, -0.05, 21.884], [7.471, 2.479, 21.688], [5.71, 1.404, 20.102], [5.724, 7.684, 23.64], [5.721, 10.125, 23.694], [5.949, 9.082, 16.162], [3.969, 2.478, 21.687], [2.223, 5.256, 18.468], [3.971, 8.979, 23.27], [2.242, 9.078, 19.806], [7.469, 3.728, 23.272], [10.925, 2.693, 19.588], [5.876, 9.076, 19.249], [2.283, 3.834, 19.874], [3.971, -0.049, 21.88], [7.742, 3.818, 17.855], [9.219, 6.315, 22.17], [10.975, 7.729, 21.684], [4.069, 1.327, 18.105], [9.203, 1.279, 20.025], [10.972, 8.976, 23.271], [2.154, 1.304, 19.908], [3.972, 5.201, 21.883], [7.343, 6.43, 18.23], [5.745, 3.841, 19.539], [2.221, 6.315, 22.168], [10.687, 1.36, 17.977], [0.62, 6.646, 18.043], [3.813, 3.981, 17.777], [9.222, 7.684, 23.641], [9.221, 10.125, 23.699], [7.449, 2.52, 19.524], [10.236, 3.834, 15.51], [9.085, 6.005, 16.459], [10.972, 2.476, 21.69], [9.206, -0.096, 18.4], [0.541, 7.991, 19.602], [4.051, 2.664, 19.621], [2.25, 0.81, 16.349], [5.722, 1.065, 22.169], [3.972, 7.728, 21.685], [2.221, 4.874, 23.695], [5.721, 4.875, 23.697], [5.607, 5.331, 18.188], [2.221, 1.065, 22.172], [9.222, 2.434, 23.645], [6.088, 5.43, 16.188], [2.224, 6.554, 20.037], [9.218, 4.874, 23.698], [7.47, 5.201, 21.882], [3.792, 9.317, 17.858], [7.475, 7.729, 21.684], [2.221, 7.683, 23.639], [7.474, -0.047, 21.882], [2.222, 10.124, 23.697], [4.034, 8.007, 19.497], [10.97, 3.729, 23.274], [2.056, 3.126, 14.897], [5.645, 6.622, 20.016], [9.29, 6.576, 19.981], [9.223, 1.066, 22.173], [10.969, 5.201, 21.884], [3.923, 6.543, 18.054], [3.978, 1.086, 12.683], [7.989, 4.077, 15.663], [3.696, 2.383, 16.172], [5.687, 7.577, 13.909], [7.403, 0.91, 18.149], [10.63, 7.606, 16.029], [11.008, 9.279, 17.882], [8.247, 8.75, 17.608], [11.022, 4.129, 18.106], [5.393, 3.236, 12.533], [10.807, 1.653, 15.733], [5.652, 10.067, 14.191], [0.727, 2.627, 12.23], [10.475, 9.971, 15.119], [3.281, 7.133, 14.152], [1.68, 5.833, 15.389], [9.259, 9.124, 19.928], [7.276, 7.35, 16.05], [8.996, 7.42, 14.33]]}, "notes_on_the_results": {"known_limit": "Where our DFT code holds a lanthanide's 4f shell in the core, it uses pslibrary's PAW files with an added f projector. That projector was set by agreement with VASP, so a repeat in VASP isn't wholly independent. "}, "run_times": ["melt and quench of 2 cells with the learned potential PET-MAD, 64 runs (164 atoms): 2,102 to 5,793 s each on 4 vCPUs (AMD EPYC, Intel Xeon).", "r²SCAN relaxation in our DFT code, 128 runs (164 atoms): 162 to 1,256 s each on 16 vCPUs (AMD EPYC, Intel Xeon).", "HSE06 single point in our DFT code, 4 runs (164 atoms): 432 to 1,277 s each on 16 vCPUs (AMD EPYC, Intel Xeon)."]}